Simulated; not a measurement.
{"formula": "Pr3IrO7", "space_group": "Cmcm", "property": "relaxed structure and formation energy", "method": {"name": "r²SCAN", "program": "our DFT code", "known_error": "On compounds of trivalent lanthanides with 4f in the core in our tests, it missed measured volumes by 1.5% and five formation enthalpies by 0.1 eV per atom on average. Its competing phases and elements may have used any of our builds. Put on one zero, their energies agreed within 0.13 meV per atom in nine of ten, but about one magnetic run in fifty ended in another state."}, "notes": ["The values with spin–orbit coupling rest on a further run, with no atom moved and the spins started along c. All the others leave it out.", "The hull is built from a list of measured and predicted phases of these elements, in the same method. Most of those were relaxed by a learned potential and then loosely by DFT, which in a few left the potential's cell as it was.", "A label such as Pr1 counts that element's sites, in the structure's order.", "The formation energy is relative to double hcp Pr, fcc Ir and O₂ molecules.", "A real form can lie above another if it is made at high pressure or temperature. DFT can also misrank two forms, as r²SCAN puts rutile above anatase, and hcp Co above bcc.", "Pr is calculated as trivalent, with its 4f electrons held in the core, so their moment and levels are left out. Its PAW file is pslibrary's, regenerated with an added f projector that was set by agreement with VASP.", "Holding 4f in the core leaves false steps in formation energy from one lanthanide to the next. In our tests against measurement, and relative to La₂O₃, the sesquioxides in plain r²SCAN are bound too weakly by 0.4 eV for each Pr, 0.25 for Nd and 0.1 for Sm, and too strongly by up to 0.1 for Tb to Er and 0.2 for Tm. Gd's and Lu's, with 4f in the valence, are 0.15 and 0.2 too weak on that scale. The steps are smaller in alloys. The energy above the hull mostly cancels these steps. A frozen 4f shell overstates the lanthanides' contraction. In our r²SCAN tests against measured cells, insulators' volumes were typically 2% too large with Pr or Nd and 1 to 2% too small with Dy to Tm, against 0.5% too large with Y, La or Lu. Pr's filled 4f level can really lie above the anions' bands, and narrow the gap greatly. Pr₂O₃'s measured optical gap is 3.9 eV (quoted by Boust et al., arXiv:2110.00400), while in our test HSE06 gave 5.3 with Pr's 4f shell frozen.", "Its gap is called direct or indirect in the zone of the magnetic cell, which is twice as large as the crystal's primitive cell and folds its bands.", "Its values with spin–orbit coupling are our DFT code's without it, plus the changes that VASP finds in r²SCAN, since our DFT code can't add it with our PAW files that hold 4f electrons in the core.", "The magnetic orders were compared without spin–orbit coupling, which is strong on Ir, and can change which is lowest.", "r²SCAN can choose the wrong magnetic order, or give one to a crystal that really has none."], "caution": "Some of these results are doubtful; see the notes after them.", "structure": {"cell": {"a": 11.129, "b": 7.445, "c": 7.567}, "sites": [["Pr", "4a", 0, 0, 0], ["Pr", "8g", 0.2204, 0.3112, 0.25], ["Ir", "4b", 0, 0.5, 0], ["O", "4c", 0, 0.4098, 0.25], ["O", "8g", 0.131, 0.0278, 0.25], ["O", "16h", 0.1254, 0.3184, 0.541]], "relaxed_in": "r²SCAN", "before_relaxation": {"source": "a calculated one from the Materials Project", "space_group": "Cmcm", "cell": {"a": 11.106, "b": 7.44, "c": 7.574}, "sites": [["Pr", "4a", 0, 0, 0], ["Pr", "8g", 0.2205, 0.3102, 0.25], ["Ir", "4b", 0, 0.5, 0], ["O", "4c", 0, 0.4069, 0.25], ["O", "8g", 0.131, 0.0273, 0.25], ["O", "16h", 0.126, 0.3172, 0.5417]]}}, "values": {"formation_energy_eV_per_atom": -2.758, "energy_above_hull_meV_per_atom": 6, "band_gap_eV": 0.24, "gap_is_direct": true, "least_direct_gap_eV": 0.24, "density_g_per_cm3": 7.7, "volume_Å3_per_atom": 14.25, "magnetic_order_without_4f_moments": "antiferromagnetic", "kind_of_order_is_decided_in_this_method": true, "net_moment_without_4f_moments_μB_per_formula_unit": 0.0, "formation_energy_with_spin_orbit_eV_per_atom": -2.762, "band_gap_with_spin_orbit_eV": 0.33, "dimensions_of_bonding": 3, "is_polar": false, "nearest_neighbours_Å": {"Ir–O": 1.97, "Pr–O": 2.31}, "neighbours": {"Pr1": "8 O (4 at 2.40 and 4 at 2.77 Å) [PrO₈ cube]", "Pr2": "7 O at 2.31 to 2.56 Å [distorted PrO₇ pentagonal bipyramid; 2 more O at 3.35 Å]", "Ir": "6 O (4 at 1.97 and 2 at 2.01 Å) [IrO₆ octahedron, angles 85 to 95°]", "O1": "2 Ir at 2.01 Å (141° apart) and 2 Pr at 2.56 Å", "O2": "4 Pr (1 at 2.31, 1 at 2.33 and 2 at 2.40 Å)", "O3": "1 Ir at 1.97 Å and 3 Pr (1 at 2.44, 1 at 2.53 and 1 at 2.77 Å)"}, "shortest_distances_of_other_pairs_Å": {"Pr–Ir": 3.4, "Pr–Pr": 3.78, "Ir–Ir": 3.78}, "lowest_mixture_of_other_formulas": [{"formula": "Pr5Ir2O12", "space_group": "C2/m", "share_of_atoms": 0.576, "formation_energy_eV_per_atom": -2.722, "structure_is_from": "Alexandria"}, {"formula": "Pr6IrO12", "space_group": "R-3", "share_of_atoms": 0.288, "formation_energy_eV_per_atom": -3.018, "structure_is_from": "Alexandria"}, {"formula": "Pr2IrO6", "space_group": "P2_12_12_1", "share_of_atoms": 0.136, "formation_energy_eV_per_atom": -2.406, "structure_is_by_analogy": true}], "energy_above_that_mixture_meV_per_atom": 5}, "measured": ["The measured optical gap is about 0.5 eV, at room temperature, from the optical conductivity, on a single crystal, taken here to be of the form with space group Cmcm (Kumar et al., arXiv:2210.10496, 2022). The calculation holds the 4f electrons of Pr in the core, and so leaves out their levels, which may set a measured gap."], "notes_on_the_results": {"notes": ["A learned potential took the relaxation's first steps, and DFT finished it. Its relaxation looked for no distortion of lower symmetry, except any that an order of spins or orbitals brings. A separate calculation of its harmonic phonons, in the same method, gave an imaginary mode. That may mean that the crystal would distort at 0 K, but in a metal or a magnet it can also be only an error of that calculation. These values are for the structure as given.", "Through its 8 O, Pr1 shares edges with 10 Pr and 2 Ir. Through its 7 O, Pr2 shares edges with 6 Pr and 2 Ir, and corners with 3 Pr and 2 Ir. Through its 6 O, Ir shares edges with 6 Pr, and corners with 4 Pr and 2 Ir (Ir–O–Ir 141°).", "The crystal lies 6 meV per atom above another structure of this formula, one built by analogy with a form of Pr₃MoO₇, in space group P2_12_12_1. That structure has a formation energy of −2.764 eV per atom and 14.4 Å³ per atom, and is listed with 44 atoms in its primitive cell. On its own mesh of k-points, that structure's gap is 0.3 eV in r²SCAN (a full calculation may find another magnetic order, and a gap that differs by about 1 eV).", "The relaxed crystal is itself among the listed phases, one from the Materials Project, and the Materials Project or the COD lists a sample in its space group.", "In VASP's r²SCAN, the gap with spin–orbit coupling is 0.33 eV, against 0.25 eV without it. Spin–orbit coupling changes the gap by at most a third, and on average narrows the direct gaps by under a third of the least one, so the bands are taken not to be inverted by it. Its band edges weren't searched for again with spin–orbit coupling, so its gap with that may be too wide.", "Without a U, the gap in r²SCAN of a compound with moments on an open d shell can be several times too narrow.", "By the formula's charges, its Ir has four 5d electrons, and in an octahedron spin–orbit coupling usually leaves such an ion with no moment (J = 0). So the real crystal may well have no moments on Ir, and no order of them. In our tests K₂OsBr₆ and Ba₂YIrO₆ kept their moments even with the coupling, though both are really non-magnetic (Warzanowski et al., doi:10.1103/PhysRevB.108.125120, 2023; and Hammerath et al., arXiv:1707.06027, 2017)."]}, "run_times": {"relaxation_and_ground_state": ["The learned potential PET-OMat, first guess at the structure, which DFT may not use (22 atoms): 13 s on 4 vCPUs (AMD EPYC).", "Our DFT code, r²SCAN single point, 2 runs (22 atoms): 10 s (90 k-points, light settings) and 24 s (36 k-points, spin-polarised) on 4 vCPUs (AMD EPYC).", "Our DFT code, r²SCAN single point, 15 runs (spin-polarised): from 10 s (22 atoms, 90 k-points, light settings) to 1.7 min (44 atoms, 160 k-points) on 16 vCPUs (AMD EPYC), summing to 8.8 min.", "Our DFT code, r²SCAN relaxation, 2 runs (spin-polarised): 29 s (22 atoms, 128 k-points, 6 steps) and 47 s (44 atoms, 36 k-points, 4 steps) on 16 vCPUs (AMD EPYC).", "Our DFT code, r²SCAN single point with band energies, 3 runs (44 atoms, 160 k-points, spin-polarised): from 2.1 min (bands at 37 k-points) to 2.7 min (bands at 65 k-points) on 16 vCPUs (AMD EPYC), summing to 7.1 min."]}}